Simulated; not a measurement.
{"formula": "Sm(SeO3)Cl", "space_group": "Pnma", "property": "point defect", "of": {"defect": "Co on Sm's site"}, "method": {"name": "r²SCAN supercell at one k-point, searched from several starting structures in PBEsol, corrected for its size, and set against HSE06's band edges", "program": "VASP 6.6.1, with our DFT code for the band edges and the permittivity, and pydefect 0.10.1 for the correction", "known_error": "Twenty-nine levels of Ti to Cu, nearly all in tetrahedral semiconductors, were 0.2 eV from measured ones on average, but both in gaps of over 3.5 eV were 0.8 too high; formation energies were 0.5 eV off for Schottky and Frenkel pairs, nearly all in halides, and a like calculation of neutral oxygen vacancies was 0.8 eV off."}, "notes": ["Charges from +4 to −2 were calculated, in a supercell of 48 atoms whose images lie 10.2 Å apart. There, at one mean-value k-point, away from Γ, VASP relaxed 44 defect structures with PBEsol, and then, with r²SCAN, the best at each charge that the defect held. A relaxation stops, often at its first step in the second functional, once it is predicted to gain under 4 meV more in the first or 8 meV in the second, and that gain is counted. One that runs out of steps may have up to 50 meV left. The size correction (after Kumagai and Oba) uses a static permittivity of 7.7 to 9.0 by axis.", "An electron that might trap itself beside it wasn't sought. Only the nearest neighbours are listed, so longer bonds may be left out.", "The remaining notes are on the crystal's structure and ground state.", "Sm is calculated as trivalent, with its 4f electrons held in the core, so their moment and levels are left out. Its PAW file is pslibrary's, regenerated with an added f projector that was set by agreement with VASP.", "Sm's empty 4f level may really lie below the conduction band, and narrow the gap.", "The gap in r²SCAN is usually too narrow, unless a real 4f level lies inside it."], "caution": "Some of these results are doubtful; see the notes after them.", "structure": {"cell": {"a": 7.38, "b": 7.104, "c": 8.974}, "sites": [["Sm", "4c", 0.1087, 0.25, 0.0382], ["Se", "4c", 0.213, 0.25, 0.6308], ["Cl", "4c", 0.4438, 0.25, 0.1823], ["O", "4c", 0.2519, 0.25, 0.8145], ["O", "8d", 0.143, 0.5754, 0.0688]], "relaxed_in": "r²SCAN", "starting_structure": "a calculated one from the Materials Project"}, "values": {"stable_charges": null, "transition_levels": null, "formation_energy_with_fermi_level_at_valence_band_top_eV": null, "formation_energy_with_fermi_level_in_mid_gap_eV": null}, "ground_state": {"method": "r²SCAN", "program": "our DFT code", "energy_above_hull_meV_per_atom": 0, "magnetic_order_without_4f_moments": "none"}, "notes_on_the_results": {"notes": ["The band edges are HSE06's, by our DFT code, 6.0 eV apart. Aligned by the mean electrostatic potential, HSE06's valence-band top lies 0.59 eV below r²SCAN's, and its conduction-band bottom 0.44 eV above r²SCAN's, whose gap is 5.01 eV with the supercell's settings. The 4f electrons of Sm are held in the core, so any band edge, level or trapping that they would bring is left out. Unless it is said below, a deep level stays put while those edges move, so its depth changes by that edge's shift.", "The defect's levels aren't settled, since at a charge of +4 the whole cell rearranged. Started from the same rearrangement, the perfect supercell gains nothing that matters in PBEsol, so the rearrangement is the defect's own, and reaches too far for this cell.", "The study goes on without counting those runs of the defect, so none of the numbers below is settled. As the Fermi level rises through the gap, the defect's charge goes from +3 to +1, then 0, then −1, then −2. (+3/+1) lies 0.28 eV above the valence-band top and 5.77 eV below the conduction-band bottom. It takes more than one electron at once, but there the charge +2 lies 0.04 eV higher, so near that a negative U isn't shown. (+1/0) lies 0.71 eV above the valence-band top and 5.33 eV below the conduction-band bottom. (0/−1) lies 1.84 eV above the valence-band top and 4.20 eV below the conduction-band bottom. (−1/−2) lies 5.12 eV above the valence-band top and 0.92 eV below the conduction-band bottom.", "At a charge of 0, with four unpaired electrons and 78% of the atoms' spin on one Co, it has 3 O at 1.92 to 2.09 Å and 2 Cl at 2.26 to 2.47 Å, where Sm had 5 O at 2.27 to 2.43 Å and 2 Cl at 2.79 Å (of which 2 O are now 2.72 to 3.16 Å away), and lies 0.5 Å off the site, and one Cl atom has moved 0.7 Å towards the defect's site. At a charge of −1, with three unpaired electrons and 92% of the atoms' spin on one Co, it has 4 O at 2.06 to 2.39 Å and 2 Cl at 2.47 to 2.66 Å, where Sm had 5 O at 2.27 to 2.43 Å and 2 Cl at 2.79 Å (of which 1 O is now 3.16 Å away), and lies 0.3 Å off the site. At a charge of +1, with five unpaired electrons and 64% of the atoms' spin on one Co, it has 3 O at 1.89 to 2.06 Å and 2 Cl at 2.33 to 2.48 Å, where Sm had 5 O at 2.27 to 2.43 Å and 2 Cl at 2.79 Å (of which 2 O are now 2.63 to 3.17 Å away), and lies 0.5 Å off the site. At a charge of −2, with two unpaired electrons and 93% of the atoms' spin on one Co, it has 3 O at 2.05 to 2.27 Å and 2 Cl at 2.50 to 2.97 Å, where Sm had 5 O at 2.27 to 2.43 Å and 2 Cl at 2.79 Å (of which 2 O are now 2.54 to 3.21 Å away), and lies 0.4 Å off the site. At a charge of +3, with five unpaired electrons and 53% of the atoms' spin on one Co, it has 4 O at 1.80 to 1.91 Å and 1 Cl at 2.28 Å, where Sm had 5 O at 2.27 to 2.43 Å and 2 Cl at 2.79 Å (of which 1 Cl is now 3.57 Å away and 1 O is now 3.63 Å away), and lies 0.5 Å off the site, and 3 O atoms have moved 0.8 to 1.0 Å off their sites.", "Formation energy, not settled: 1.56 eV with the Fermi level in mid-gap (1.48 eV at the valence-band top and −2.38 eV at the conduction-band bottom), with chemical potentials, counted from the elements at 0 K, of −1.25 eV for Co and −7.66 eV for Sm, in equilibrium with elemental Se, solid Co₃O₄ from the Materials Project, solid Sm₃O₂(SeO₃)₂Cl from OQMD and solid Sm₂O(SeO₃)₂ from OQMD. By these energies the crystal can't form from Cl₂ and O₂ at 1000 K and 1 bar (−1.20 eV for Cl and −1.10 eV for O), so the growth that needs the least of those gases is taken, whether or not it is the best. Where the energy is below zero, the defect would form until it had moved the Fermi level. The competing phases have Sm only as trivalent, so a real phase with another valence could raise the defect's least cost.", "At a charge of 0 the defect can capture an electron from the conduction-band bottom, which frees 4.20 eV. Its luminescence isn't settled, since its levels aren't, so these numbers are only for information. The atoms then move, by 5.4 amu^½ Å in mass-weighted distance, and give 1.09 eV to phonons, so the emission peaks at 3.11 eV. Of that relaxation, 0.39 eV is the correction for the cell's size, mostly for the ions' polarisation beyond it. The motion and its forces are only those within the cell. By the forces that set off that motion, the phonons' mean energy is 44 meV, and so the Huang–Rhys factor is 25. That makes the band 0.52 eV wide at half its height in the cold, and 0.62 eV at 300 K. The two states' parabolas cross 2.2 eV up, which is the classical barrier to capture without light. Any error in HSE06's gap passes into these energies.", "At a charge of +4 at least one starting structure didn't settle, or rearranged the whole cell, and is left out. Where Co has a partly filled d or f shell, its levels are less sure, since r²SCAN misplaces such a shell. The spin isn't settled, since with three unpaired electrons the charge of +1 lies only about 0.14 eV higher than with five; and with four unpaired electrons the charge of −2 lies only about 0.09 eV higher than with two. That near the valence-band top, and at so high a charge, (+3/+1) may not lie in the gap at all, given the error of the correction for the cell's size.", "These further numbers aren't settled. Another state at a charge of +4 isn't counted, since the whole cell rearranged. If it is counted, then by r²SCAN's own states, at +4, +3, +2, +1, 0, −1 and −2, the uncounted state at a charge of +4 misses being stable by 0.12 eV."]}, "run_times": {"this_property": ["Our DFT code, r²SCAN single point (24 atoms, 24 k-points): 25 s on 4 vCPUs (Intel Xeon).", "Our DFT code, HSE06 single point with band energies (24 atoms, 3×3×3 k-mesh, bands at 3 k-points): 4.9 min on 16 vCPUs (Intel Xeon).", "Our DFT code, r²SCAN single point with band energies (24 atoms, 54 k-points, bands at 4 k-points): 47 s on 4 vCPUs (Intel Xeon).", "Our DFT code, r²SCAN DFPT Γ-point phonons, permittivity and Born charges with their ground state (24 atoms, 24 k-points, 32-point k-mesh for the field's response in a reduced basis): 9.6 min on 16 vCPUs (AMD EPYC).", "pydefect, finite-size charge corrections, 52 runs: 2 to 4 s each on 4 vCPUs (AMD EPYC), summing to 2.3 min.", "Its runs, timed or not, include those on the perfect crystal, and any on an element, but not those behind its hull of competing phases."]}}